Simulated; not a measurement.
{"formula": "MgCr2O4", "space_group": "Fd-3m", "property": "surface energy and band edges", "of": {"face": "(1 1 1)", "termination": "half a plane of Cr, with Mg at 0.60 Å beneath it as cut"}, "method": {"name": "r²SCAN+U (U = 1 eV on Cr) on a slab, with HSE06 for the band edges that are marked so", "program": "dft"}, "notes": ["The cut leaves half of one plane on each side, and a face that ends in a whole plane can have very different values.", "The cut breaks 9.9 Cr–O (2.00 Å) and 6.6 Mg–O (1.97 Å) bonds per nm², for the two new faces together.", "With a U, the d or f electrons at a face may have several states, and no other was sought.", "The slab is bare and stoichiometric. A learned potential (PET-OMat) chose its cut and starting positions, from which r²SCAN+U relaxed it, with its middle held.", "The remaining notes are on the crystal's structure and ground state.", "In our tests on oxides, the gap in r²SCAN with a U missed measured ones by 0.5 eV on average, and was about as often too wide as too narrow.", "r²SCAN+U can choose the wrong magnetic order, or give one to a crystal that really has none."], "caution": "Some of these results are doubtful; see the notes after them.", "values": {"surface_energy_J_per_m2": null, "ionisation_energy_eV": null, "electron_affinity_eV": null}, "structure": {"origin_choice": 2, "cell": {"a": 8.346}, "sites": [["Mg", "8a", 0.125, 0.125, 0.125], ["Cr", "16d", 0.5, 0.5, 0.5], ["O", "32e", 0.261, 0.261, 0.261]], "relaxed_in": "r²SCAN+U (U = 1 eV on Cr)", "starting_structure": "a measured one from the Crystallography Open Database", "slab": {"atoms": 140, "thickness_A": 24.1, "surface_cell": {"a": 5.89, "b": 10.24, "gamma": 90.0}}}, "ground_state": {"method": "r²SCAN+U", "program": "dft", "energy_above_hull_meV_per_atom": 0, "magnetic_order": "antiferromagnetic"}, "notes_on_the_results": {"notes": ["The slab, or the cell that it's set against, may not have kept the crystal's state of spins and orbitals, since the slab has under a quarter of that cell's gap. So its figures are unreliable, and none is given as a value.", "The remaining notes are on the crystal's structure and ground state.", "In its magnetic order, a distortion strains the crystal by up to 0.3% and shifts atoms by up to 0.01 Å, which is averaged out in the structure that is given."], "on_the_method": {"known_error": "None applies, since it gives no value."}}, "run_times": {"this_property": ["The learned potential PET-OMat, first guess at the structure, which DFT may not use (28 atoms): 11 s on 4 vCPUs (AMD EPYC).", "The learned potential PET-OMat, screening and relaxations of candidate slabs, 4 runs: from 85 s (at most 96 atoms, 1 face) to 6.5 min (at most 200 atoms, 4 faces) on 16 vCPUs, summing to 12 min.", "r²SCAN+U single point, 14 runs (spin-polarised): from 21 s (28 atoms, 105 k-points) to 10 min (140 atoms, 15 k-points, cell with vacuum) on 16 vCPUs (AMD EPYC), summing to 32 min.", "r²SCAN+U single point, 3 runs (28 atoms, spin-polarised): from 21 s (48 k-points) to 31 s (40 k-points) on 4 vCPUs (AMD EPYC), summing to 80 s.", "r²SCAN+U single point, 2 runs (spin-polarised, cell with vacuum): 14 min (84 atoms, 100 k-points) and 14 min (140 atoms, 60 k-points) on 32 vCPUs (AMD EPYC).", "r²SCAN+U relaxation in a fixed cell, 6 runs (spin-polarised, cell with vacuum): from 56 s (56 atoms, 6 k-points, 6 steps) to 13 min (140 atoms, 12 k-points, 8 steps) on 16 vCPUs, summing to 27 min.", "r²SCAN+U single point with band energies, 3 runs (spin-polarised, cell with vacuum): from 5.5 min (84 atoms, 12 k-points, bands at 22 k-points) to 32 min (140 atoms, 15 k-points, bands at 22 k-points) on 16 vCPUs, summing to 44 min.", "r²SCAN+U single point with band energies (28 atoms, 32 k-points, bands at 1 k-point, spin-polarised): 18 s on 4 vCPUs (AMD EPYC).", "HSE06 single point (28 atoms, 32 k-points, spin-polarised): 46 s on 16 vCPUs (Intel Xeon).", "HSE06 single point (84 atoms, 6 k-points, spin-polarised, cell with vacuum): 81 min on 32 vCPUs (AMD EPYC).", "HSE06 single point, 2 runs (56 atoms, spin-polarised, cell with vacuum): 46 min (6 k-points) and 46 min (9 k-points) on 16 vCPUs (AMD EPYC).", "Together these used 114 vCPU-hours.", "These runs were for 5 cuts of its faces together."]}}